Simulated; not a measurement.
{"formula": "Rh2MnAl", "space_group": "P4/mmm", "property": "plasma frequency and Fermi velocity", "method": {"name": "r²SCAN", "program": "The DFT code and BoltzTraP2 26.3.1", "known_error": "In our tests on 28 metals, its plasma frequencies missed the measured ones by 13% in the median and were mostly too high, most of all in the magnets Fe and FeSn, at 1.7 and 2.6 times the measured."}, "notes": ["BoltzTraP2 interpolated the bands from 336 irreducible k-points. The sums over the Fermi surface are at 300 K, without spin–orbit coupling. The plasma frequency is Drude's, unscreened. All electrons are taken to have one mean free path λ, which isn't calculated. Correlations that make electrons heavier are left out.", "These are the figures of the magnetic order that is given, and can change much with that order.", "The remaining notes are on the crystal's structure and ground state.", "r²SCAN can give a metal moments that are too large, or that the real one lacks, and can choose the wrong order."], "values": {"plasma_frequency_eV": 4.29, "rms_fermi_velocity_1e5_m_per_s": 4.76, "resistivity_times_mean_free_path_1e-16_ohm_m2": 13.8, "lowest_plasma_frequency_eV": 4.09, "highest_plasma_frequency_eV": 4.66, "resistivity_times_mean_free_path_along_best_axis_1e-16_ohm_m2": 12.1, "resistivity_times_mean_free_path_along_worst_axis_1e-16_ohm_m2": 14.9, "spin_polarisation_of_current_percent": 2}, "structure": {"cell": {"a": 4.243, "c": 3.011}, "sites": [["Rh", "2e", 0, 0.5, 0.5], ["Mn", "1a", 0, 0, 0], ["Al", "1c", 0.5, 0.5, 0]], "relaxed_in": "r²SCAN", "starting_structure": "a calculated one from the Open Quantum Materials Database"}, "ground_state": {"method": "r²SCAN", "program": "dft", "energy_above_hull_meV_per_atom": 13, "magnetic_order": "ferromagnetic"}, "notes_on_the_results": {"notes": ["The plasma frequency is 4.09 eV in the ab plane and 4.66 along c, with a root mean square of 4.29.", "The resistivity times λ is 14.9 × 10⁻¹⁶ Ω m² in the ab plane and 12.1 along c, with a harmonic mean of 13.8.", "The mean plasma frequency is 3.06 eV for the majority spin and 3.01 eV for the minority spin, which add in squares. In these sums the two spins have 0.29 and 0.13 states per eV and atom, with root-mean-square velocities of 4.10 and 5.96 × 10⁵ m/s. With one relaxation time, the current's spin polarisation is 2%, in favour of the majority spin.", "The remaining notes are on the crystal's structure and ground state.", "The crystal lies 13 meV per atom above another structure of this formula, one from the Materials Project in space group Fm-3m."]}, "run_times": {"this_property": ["r²SCAN single point with band energies, 3 runs (4 atoms, 3,840 k-points, spin-polarised): from 10 s (bands at 135 k-points) to 13 s (bands at 336 k-points) on 16 vCPUs (AMD EPYC), summing to 34 s.", "BoltzTraP2, band interpolation and Boltzmann transport, 2 runs (4 atoms, 8 bands): 13 s (135 irreducible k-points) and 15 s (336 irreducible k-points) on 4 vCPUs (AMD EPYC).", "Together these used 11 vCPU-minutes."]}}